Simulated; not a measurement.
{"formula": "Rb2PtCl6", "space_group": "Fm-3m", "property": "point defect", "of": {"defect": "interstitial Li"}, "method": {"name": "HSE06 supercell at one k-point, with the atoms held where r²SCAN+rVV10 left them after a search in PBEsol, and corrected for its size", "program": "VASP 6.6.1, with our DFT code for the band gap and the permittivities, and pydefect 0.10.1 for the correction"}, "notes": ["Charges from +1 to −1 were calculated, in a supercell of 54 atoms whose images lie 12.0 Å apart. There, at one mean-value k-point, away from Γ, VASP relaxed seven defect structures with PBEsol, and then, with r²SCAN+rVV10, the best at each charge that the defect held. A relaxation stops, often at its first step in the second functional, once it is predicted to gain under 4 meV more in the first or 8 meV in the second, and that gain is counted. One that runs out of steps may have up to 50 meV left. The size correction (after Kumagai and Oba) uses a static permittivity of 5.4.", "Only its likeliest places were calculated, so a lower one may have been missed. Only the nearest neighbours are listed, so longer bonds may be left out.", "In such a compound of Pt, HSE06's gap may be too wide as well as too narrow, and the levels' depths err with it.", "The remaining notes are on the crystal's structure and ground state.", "In our tests on compounds of Rh, Ir, Pd, Pt or Au with oxygen or a halogen, the gap in r²SCAN+rVV10 was typically 30 to 50% narrower than HSE06's, which may itself be too wide.", "With spin–orbit coupling a gap in r²SCAN+rVV10 is usually too narrow, so it needn't be nearer the real one than the gap without."], "caution": "Some of these results are doubtful; see the notes after them.", "values": {"host_band_gap_eV": 3.15, "stable_charges": [1, 0], "further_charges_may_be_stable": true, "transition_levels": [{"charges": "+1/0", "above_valence_band_eV": null, "below_conduction_band_eV": null}]}, "structure": {"cell": {"a": 9.824}, "sites": [["Rb", "8c", 0.25, 0.25, 0.25], ["Pt", "4a", 0, 0, 0], ["Cl", "24e", 0.2374, 0, 0]], "relaxed_in": "r²SCAN+rVV10", "starting_structure": "a measured one from the Crystallography Open Database"}, "ground_state": {"method": "r²SCAN+rVV10", "program": "our DFT code", "energy_above_hull_meV_per_atom": 0, "magnetic_order": "none"}, "notes_on_the_results": {"notes": ["VASP then ran HSE06 on two of the defect's structures and on the perfect cell, with the atoms held. Those are the states that were stable in r²SCAN or might become so, and the hybrid hasn't tested any other charge. The valence-band top is the perfect cell's highest level, moved by r²SCAN's step from its k-point to the true top, and the gap of 3.2 eV is HSE06's by our DFT code. These values leave out spin–orbit coupling, which narrows the ground state's gap by 0.14 eV.", "As the Fermi level rises through the gap, the defect's charge goes from +1 to 0. (+1/0) isn't settled: at a charge of 0, the study in r²SCAN, with self-interaction taken out, traps its electron, and the hybrid binds it less than that study does, and by under 0.6 eV if at all, on a structure from that study. It isn't known whether the defect can turn negative.", "Counting from the valence-band top, the study from r²SCAN+rVV10's energies, in the same gap, has (+1/0) at 2.11 eV. That study's energy at a charge of 0 isn't plain r²SCAN's, whose self-interaction tends to spread a carrier. The trapped electron's energy is taken from its orbital, as calculated in the same structure without that carrier.", "At a charge of +1, it has 6 Cl at 2.51 to 2.57 Å.", "With self-interaction taken out, the study in r²SCAN traps an electron 1.04 eV from the conduction-band bottom, at a charge of 0. Methods can differ by half an eV or more on such a carrier, even on one structure.", "These further numbers aren't settled. A state at a charge of 0 isn't counted, since a carrier is bound less than in r²SCAN with its self-interaction taken out. If it is counted, then by HSE06's own states, at +1 and 0, (+1/0) lies 0.39 eV below the conduction-band bottom.", "No starting structure put a second electron into the first one's distortion, so a state with two may lie lower than any here, which would deepen its level or add one."], "on_the_method": {"known_error": "This sort of defect wasn't checked systematically, but donors' levels deeper than 0.1 eV were 0.3 eV from measured ones on average, and anion vacancies' 0.5 eV."}}, "run_times": {"this_property": ["Our DFT code, r²SCAN single point, 2 runs (9 atoms): 5 s (4×4×4 k-mesh) and 9 s (6×6×6 k-mesh) on 4 vCPUs (AMD EPYC).", "Our DFT code, r²SCAN single point with band energies, 2 runs (9 atoms, 4×4×4 k-mesh): 6 s (bands at 3 k-points) and 9 s (bands at 20 k-points) on 4 vCPUs (AMD EPYC).", "Our DFT code, HSE06 single point (9 atoms, 4×4×4 k-mesh): 18 s on 16 vCPUs (AMD EPYC).", "Our DFT code, r²SCAN single point with band energies (9 atoms, 5×5×5 k-mesh, bands at 4 k-points): 9 s on 4 vCPUs (AMD EPYC).", "Our DFT code, r²SCAN DFPT Γ-point phonons, permittivity and Born charges with their ground state (9 atoms, 4×4×4 k-mesh, further k-points of its own for the field's response): 18 s on 16 vCPUs (AMD EPYC).", "pydefect, finite-size charge corrections, 12 runs: 2 to 3 s each on 4 vCPUs, summing to 28 s.", "Its runs, timed or not, include those on the perfect crystal, and the semilocal search for the defect's structures."]}}